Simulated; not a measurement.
{"material": "amorphous Ge₁₆As₁₁Se₇₃", "family": "selector and phase-change alloys", "design": {"base": "Se", "second": "As", "second_percent": 11, "third": "Ge", "third_percent": 16, "fourth": null, "fourth_percent": 0}, "nominal_atomic_percent": {"As": 11.0, "Ge": 16.0, "Se": 73.0}, "method": "A learned potential (a NEP) cooled 6 melts of about 100 atoms (starting temperature 1200 K) at 0.7 K/ps, under 0.3 GPa, and another, PET-MAD, annealed them. r²SCAN+rVV10 then relaxed each glass's atoms and volume at 0 K. The melts were cooled under a load, which was chosen to bring six trial glasses near their measured densities. So fast a quench leaves more disorder than a real glass has, and the composition may really crystallise or unmix. VASP then calculated the cells in r²SCAN+rVV10 at one k-point, without spin. A cell counts as relaxed if no force is over 0.15 eV/Å. A learned potential proposes how the ions follow a strain or a field, and directions in which it slides are pinned. That can leave one cell's modulus a fifth too high. The moduli are Voigt's averages, an upper bound. Neighbours are counted within 0.4 Å of the sum of their covalent radii but not across four-membered rings, and their means are over the atoms. The mean bond length averages each kind of bond's median. The formation energy is from the elements' crystals and molecules, whose runs had their own cutoff and k-meshes, with no correction. The electrons' responses are plain r²SCAN's. The spectrum is of independent electrons on a finer mesh, with the empty bands raised by HSE06's shift. Tauc's line is fitted where α is 100,000 to 400,000 per cm. The index is at 1550 nm, from that spectrum alone. The index leaves out the defects' absorption, below the Tauc gap or under 0.25 eV in r²SCAN. A nearly gapless cell's index can be a fifth from the others'.", "check_against_measurements": {"summary": "Against measurements on chalcogenide films and glasses, this method's mean error, and its root-mean-square error in a change, were: density 3% low and 4% (32 cases, and 1 with no value); Young's modulus 14% low and 20% (32 cases); index 7% high and 11% (18 cases); dielectric constant κ 4% high and 24% (8 cases, and 2 with no value); Tauc gap 22% low and 29% (27 cases). Over amorphous materials of all sorts, they were 1% high and 2% for 50 bond lengths, and 1% high and 13% for 53 coordination numbers. Between like materials the Tauc gap did no better than predicting no change. There were too few cases to judge dielectric constant κ. No formation energy or thermal conductivity was compared.", "properties": {"density": {"bar": "met", "least_change_taken_as_resolved": "10%"}, "Young's modulus": {"bar": "missed, with an error in a change of 20%, against a bar of 13% and 44% for predicting no change", "least_change_taken_as_resolved": "22%"}, "refractive index": {"bar": "missed, with an error in a change of 11%, against a bar of 3.5% and 22% for predicting no change", "least_change_taken_as_resolved": "13%"}, "mean bond length": {"bar": "missed, with an error in a change of 2.7% among films, against a bar of 2% and 22% for predicting no change", "least_change_taken_as_resolved": "4%"}, "mean coordination number": {"bar": "missed, with an error in a change of 13% (15% among films), against a bar of 10% and 69% for predicting no change", "least_change_taken_as_resolved": "17%"}}, "failed": {"Tauc gap, between like materials": "an error in a change of 29%, against a bar of 9% and 24% for predicting no change"}}, "remarks": ["Tauc's line is fitted to the cells' mean r²SCAN spectrum of independent electrons, raised by that much, where α is 100,000 to 400,000 cm⁻¹."], "density_g_per_cm3": {"mean": 4.275, "standard_error": 0.024, "cells": 6}, "youngs_modulus_gpa": {"mean": 14.307, "standard_error": 0.429, "cells": 6}, "refractive_index": {"mean": 2.596, "standard_error": 0.033, "cells": 4}, "static_dielectric_constant": {"mean": 8.876, "standard_error": 0.488, "cells": 4}, "tauc_gap_ev": {"mean": 1.639, "standard_error": 0.063, "cells": 4}, "mean_coordination": {"mean": 2.431, "standard_error": 0.001, "cells": 6}, "mean_bond_length_angstrom": {"mean": 2.389, "standard_error": 0.001, "cells": 6}, "formation_energy_ev_per_atom": {"mean": -0.096, "standard_error": 0.001, "cells": 6}, "reuss_lower_bound_on_youngs_modulus_gpa": 12.502, "neighbours": {"As": {"As": {"number": 0.03, "median_distance_angstrom": 2.496}, "Se": {"number": 2.97, "median_distance_angstrom": 2.428}}, "Ge": {"Se": {"number": 4.0, "median_distance_angstrom": 2.382}}, "Se": {"As": {"number": 0.449, "median_distance_angstrom": 2.428}, "Ge": {"number": 0.879, "median_distance_angstrom": 2.382}, "Se": {"number": 0.673, "median_distance_angstrom": 2.356}}}, "spectrum": {"note": "Near and below the gap it includes the defect states that so fast a quench leaves.", "photon_energy_ev": [0.6, 1.1, 1.6, 2.1, 2.6, 3.1, 3.6, 4.1, 4.6], "epsilon_2": [0.0, 0.0, 0.134, 1.079, 3.445, 5.414, 6.833, 7.333, 7.31]}, "notes_on_the_results": {"remarks": ["HSE06's highest filled and lowest empty levels at Γ, which may be a defect's, lie 1.29, 1.81, 1.89, 1.85 eV apart in the cells. It puts the six levels on each side of the gap 0.60 eV further apart, on average, than r²SCAN does.", "The cells' own indices are 2.681, 2.588, 2.521, 2.592, and those cells' mean density is 4.292 g/cm³."]}, "run_times": ["melt and quench on a learned NEP in LAMMPS, and an anneal on PET-MAD-S 1.6, 6 runs (97 to 102 atoms): 992 to 1,081 s each on 4 vCPUs (AMD EPYC).", "r²SCAN+rVV10 relaxation in VASP, 6 runs (97 to 102 atoms): 356 to 1,862 s each on 16 vCPUs (AMD EPYC, Intel Xeon).", "r²SCAN response to a field in VASP, 4 runs (97 to 102 atoms): 925 to 2,216 s each on 16 vCPUs (AMD EPYC, Intel Xeon).", "r²SCAN+rVV10 force constants in VASP, 4 runs (97 to 102 atoms): 570 to 854 s each on 16 vCPUs (AMD EPYC, Intel Xeon).", "r²SCAN+rVV10 elastic constants in VASP, 6 runs (97 to 102 atoms): 662 to 1,036 s each on 16 vCPUs (AMD EPYC, Intel Xeon).", "HSE06 levels in VASP, 4 runs (97 to 102 atoms): 138 to 190 s each on 16 vCPUs (AMD EPYC, Intel Xeon).", "r²SCAN optical spectrum in VASP, 4 runs (97 to 102 atoms): 364 to 664 s each on 16 vCPUs (AMD EPYC, Intel Xeon)."]}